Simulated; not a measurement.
{"formula": "Tl4PbSe3", "space_group": "P4/ncc", "property": "spin–orbit splittings at the band edges", "method": {"name": "r²SCAN with spin–orbit coupling", "program": "dft", "known_error": "In our tests on 11 semiconductors with no atom heavier than tellurium, r²SCAN's split-off energies were typically 5% under the measured ones (in Carrier and Wei, arXiv:cond-mat/0403409), while its gaps are usually too narrow, and its spin splittings have had only one test against measurement (Sakano et al., arXiv:1205.3005)."}, "notes": ["The bands, and so the gap, were made self-consistent with spin–orbit coupling, with no atom moved.", "The crystal has an inversion, which with time reversal keeps every level twofold, so no band's spins are split.", "The ground state's gap with the coupling is from another run, whose band edges were sought in another way.", "The remaining notes are on the crystal's structure and ground state.", "Without spin–orbit coupling, the gap in r²SCAN+rVV10 of a compound of Pb, Bi or Po can be far wider than the real one, as it is in PbTe and Bi₂Te₃.", "With spin–orbit coupling a gap in r²SCAN+rVV10 is usually too narrow, so it needn't be nearer the real one than the gap without."], "caution": "Some of these results are doubtful; see the notes after them.", "values": {"r²SCAN_gap_without_the_coupling_eV": 0.36, "r²SCAN_gap_with_the_coupling_eV": 0.06, "valence_top_at": "Γ", "conduction_bottom_at": "Γ", "valence_spin_splitting_meV": 0, "valence_spin_splitting_coefficient_α_eV_Å": 0, "conduction_spin_splitting_meV": 0, "conduction_spin_splitting_coefficient_α_eV_Å": 0}, "measured": ["Measured: band gap 0.34 eV (tetragonal, single crystal, ellipsometry / UV-vis diffuse reflectance)."], "structure": {"origin_choice": 2, "cell": {"a": 8.489, "c": 12.782}, "sites": [["Tl", "16g", 0.0802, 0.6292, 0.0943], ["Pb", "4c", 0.25, 0.25, 0.2154], ["Se", "4c", 0.25, 0.25, 0.4933], ["Se", "8f", 0.0814, 0.9186, 0.25]], "relaxed_in": "r²SCAN+rVV10", "starting_structure": "a calculated one from the Materials Project"}, "ground_state": {"method": "r²SCAN+rVV10", "program": "dft", "energy_above_hull_meV_per_atom": 0, "magnetic_order": "none"}, "notes_on_the_results": {"notes": ["In so narrow a gap the coupling may have inverted the bands, which this calculation doesn't check.", "Without the coupling, neither edge is a threefold level that lies clear of the other bands, so no split-off energy is given."]}, "run_times": {"this_property": ["r²SCAN single point, 2 runs (32 atoms): 30 s (18 k-points) and 33 s (36 k-points) on 4 vCPUs.", "r²SCAN single point with band energies, 2 runs (32 atoms, 36 k-points): 19 s (bands at 3 k-points) and 48 s (bands at 42 k-points) on 16 vCPUs (Intel Xeon).", "r²SCAN+SOC single point with band energies (32 atoms, 36 k-points, with a search for the band edges over many further k-points): 77 s on 16 vCPUs (Intel Xeon).", "Together these used 43 vCPU-minutes."]}}